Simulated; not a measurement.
{"formula": "Y6Ag2Al", "space_group": "Immm", "property": "electric field gradients and quadrupole couplings", "method": {"name": "r²SCAN", "program": "dft", "known_error": "In our tests on 74 crystals, none a known magnet or with a U, 83 quadrupole couplings lay typically 10% from the measured ones, but small ones can be far off, and in four salts with nearly degenerate d orbitals Fe's Mössbauer splittings were mostly 1.6 to 3 times too large."}, "notes": ["The gradients are for atoms at rest. Vzz is the tensor's principal value of largest size. A coupling is the size of eQVzz/h, for the isotope's tabulated quadrupole moment Q (Stone, IAEA, INDC(NDS)-0833, 2021). A site's number counts its element's sites in the structure's order.", "The gradients are those of the magnetic state, whose order, uneven filling of the orbitals or slight distortion can give a site a gradient or an asymmetry that the structure's symmetry forbids. Where it makes a site's atoms differ, the largest is given. An NQR line leaves out the hyperfine field of that order, which would split it."], "caution": "Some of these results are doubtful; see the notes after them.", "structure": {"cell": {"a": 9.863, "b": 9.897, "c": 10.178}, "sites": [["Y", "8l", 0, 0.2176, 0.1738], ["Y", "8m", 0.3036, 0, 0.2417], ["Y", "8n", 0.3207, 0.2711, 0], ["Ag", "4e", 0.1466, 0, 0], ["Ag", "4i", 0, 0, 0.3675], ["Al", "2b", 0, 0.5, 0.5], ["Al", "2d", 0.5, 0, 0.5]], "relaxed_in": "r²SCAN", "starting_structure": "a calculated one from the Alexandria database"}, "values": {"sites": {"Y1": {"Vzz_1e21_V_per_m2": -1.17, "asymmetry": 0.45}, "Y2": {"Vzz_1e21_V_per_m2": -4.39, "asymmetry": 0.99}, "Y3": {"Vzz_1e21_V_per_m2": -5.72, "asymmetry": 0.28}, "Ag1": {"Vzz_1e21_V_per_m2": 14.8, "asymmetry": 0.71}, "Ag2": {"Vzz_1e21_V_per_m2": -6.58, "asymmetry": 0.53}, "Al1": {"Vzz_1e21_V_per_m2": -0.62, "asymmetry": 0.71, "Vzz_axis": "along a (towards a neighbouring Ag)", "isotope": "27Al", "quadrupole_coupling_size_MHz": 2.19, "highest_NQR_line_MHz": 0.607}, "Al2": {"Vzz_1e21_V_per_m2": -1.36, "asymmetry": 0.99, "isotope": "27Al", "quadrupole_coupling_size_MHz": 4.82, "highest_NQR_line_MHz": 1.28}}}, "ground_state": {"method": "r²SCAN", "program": "dft", "energy_above_hull_meV_per_atom": 41, "magnetic_order": "ferromagnetic", "kind_of_order_is_decided_in_this_method": false}, "notes_on_the_results": {"notes": ["By Löwdin's projections, Al1's p orbital along the axis of Vzz holds 0.92 electrons, and the two across it 0.87 each on average; Al2's p orbital along the axis of Vzz holds 0.95 electrons, and the two across it 0.92 each on average. These counts move charge from anions to cations, so they compare only between sites with like neighbours, and to about 0.03 electron. In our tests an imbalance of under 0.2 electron followed the gradient poorly.", "At Y1, Y2, Y3, Ag1 and Ag2, a coarser mesh of k-points may change the gradient by up to a quarter, or by 0.04 × 10²¹ V/m² where it is small.", "Where the asymmetry is near 1, Vzz's sign and axis say little.", "The remaining notes are on the crystal's structure and ground state.", "The magnetic order is undecided, since the lowest states are too close to rank with confidence. DFT often gives a metal weak moments that the real one lacks, so this one's may not be real."]}, "run_times": {"this_property": ["r²SCAN single point with electric field gradients, 2 runs (18 atoms, spin-polarised): 66 s (192 k-points) and 3.3 min (500 k-points) on 16 vCPUs (Intel Xeon).", "r²SCAN single point (18 atoms, 192 k-points, spin-polarised): 89 s on 16 vCPUs (Intel Xeon).", "Together these used 94 vCPU-minutes."]}}